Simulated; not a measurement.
{"formula": "RbLiScBr5", "space_group": "C2/c", "property": "Bader charges", "method": {"name": "r²SCAN+rVV10, with Bader's analysis of the density", "program": "our DFT code", "known_error": "In our tests on over 100 crystals, our DFT code's and VASP's mean charges of an element differed by 0.01 e in the median, and by about 0.3 e at most, in perchlorates, where our DFT code's match a calculation with all the electrons."}, "notes": ["Sites are numbered by element in the order of the structure's list, and are given only where an element's atoms differ by 0.05 e or more.", "A Bader charge is not an oxidation state: in a salt it's usually smaller, and in an alloy it also counts how the atoms share the space.", "Our own script averages the atoms' charges, and gives any maximum of the density on a bond between two like atoms of a non-metal or metalloid to those atoms.", "The remaining notes are on the crystal's structure and ground state.", "The gap of a halide in r²SCAN+rVV10 is typically 25 to 35% too narrow, by our tests."], "structure": {"cell": {"a": 8.838, "b": 12.197, "c": 9.927, "beta": 109.83}, "sites": [["Rb", "4e", 0, 0.3528, 0.25], ["Li", "4e", 0, 0.6866, 0.25], ["Sc", "4a", 0, 0, 0], ["Br", "4e", 0, 0.0753, 0.25], ["Br", "8f", 0.1079, 0.1958, 0.5996], ["Br", "8f", 0.2007, 0.4293, 0.9475]], "relaxed_in": "r²SCAN+rVV10", "starting_structure": "a calculated one from the Alexandria database"}, "values": {"mean_charges_e": {"Rb": 0.86, "Li": 0.9, "Sc": 1.94, "Br": -0.74}, "charges_of_unlike_sites_e": {"Br1": -0.69, "Br2": -0.75, "Br3": -0.76}, "mean_basin_volumes_Å3": {"Rb": 29.1, "Li": 3.9, "Sc": 10.4, "Br": 41.2}}, "ground_state": {"method": "r²SCAN+rVV10", "program": "our DFT code", "energy_above_hull_meV_per_atom": 43, "magnetic_order": "none"}, "run_times": {"this_property": ["Our DFT code, r²SCAN+rVV10 single point with Bader charges (16 atoms, 96 k-points): 7 s on 16 vCPUs (AMD EPYC)."]}}